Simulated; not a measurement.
{"material": "amorphous SiO₂/largely crystalline HfO₂ with an oxide layer of 75% La and 25% Rb", "family": "dipole layers between amorphous silica and largely crystalline hafnia", "design": {"dopant": "Rb", "codopant": "La", "share": 75}, "added_cations_1e14_per_cm2": {"La": 5.44, "Rb": 1.81}, "method": "Learned potentials made this structure. NEP89 quenched the two films, and PET-MAD relaxed them, and then, with every mass set to 25 u, melted the middle of the stack at 5000 K, held it at 3200 K for 4.5 ps, cooled it to 1400 K in 9 ps and then to 100 K, and relaxed it. r²SCAN at 500 eV (PAW, Γ point, dipole correction) then relaxed it for up to 12 steps, towards 0.12 eV/Å. Atoms tagged 0 stayed where the potentials put them, and those tagged 2 moved as one body. The undoped stacks' and crystalline oxides' values were calculated beforehand in the DFT code, with the same PAW files. A threshold shift is the vacuum step of a blank, which is the same stack with a layer of HfO₂, less this stack's.", "check_against_measurements": "This method missed its check: for six elements, differences between mean shifts were 0.32 V off, where 0.25 was allowed and predicting no change gives 0.44. That supports a large change's direction, and not its size. The other quantities are unchecked. No measured shift was compared for Rb.", "limits": "There is no silicon channel, gate metal or fixed charge, and the layer was put at the interface by hand. The potentials have no explicit long-range electrostatics. PET-MAD's energies favour large dipoles more than r²SCAN's do, so it probably exaggerates differences between layers. The slab's free faces can set its gap. The melt's height is fixed by an assumed volume for each oxide, which the added thickness mostly repeats.", "note": "This is one small glass. Its step scatters from glass to glass by 0.6 to 1.2 V, depending on the layer, so only the mean of many is a prediction. A state's shares are as the DFT code divides it among the atoms, and another division would give other shares.", "zero_of_the_shifts": "The blank only adds HfO₂ to HfO₂, which should shift nothing, yet its vacuum step lies 0.26 ± 0.05 V from that of the stack with no layer, for an unknown cause. So the zero of these shifts is unsure by about that much, and those from the blank were mostly more negative than the measured ones.", "threshold_shift_of_all_cells_V": {"mean": -1.153, "standard_error": 0.085, "cells": 126, "mean_from_the_stack_with_no_layer": -0.885}, "r2SCAN": {"vacuum_step_hafnia_less_silica_eV": -2.17, "slab_gap_eV": 3.408, "highest_filled_state_shares": {"Si": 0.04, "O": 0.95, "Hf": 0.0, "Rb": 0.0, "La": 0.02}, "lowest_empty_state_shares": {"Si": 0.0, "O": 0.4, "Hf": 0.59, "Rb": 0.0, "La": 0.01}, "threshold_shift_V": -0.232, "largest_force_left_eV_per_angstrom": 0.039, "dopants": {"La": {"effective_coordination_number": 5.03, "oxygen_bond_angstrom": 2.376, "share_of_its_oxygens_on_Si": 0.5, "share_of_its_oxygens_on_Hf": 0.61}, "Rb": {"effective_coordination_number": 6.29, "oxygen_bond_angstrom": 3.04, "share_of_its_oxygens_on_Si": 1.0, "share_of_its_oxygens_on_Hf": 0.0}}, "Si_O_Si_bridges": 40, "oxygens_on_one_Si": 16, "O_O_bonds": 0}, "structure_from_the_learned_potentials": {"cell_angstrom": [10.5, 10.5, 30.0], "elements": "Si O O O O O Si Si Si O O Si O O O O Si O Si O O Si Si O O O Si O O Si O O Si Si O Si O Si O O Si Si Si O O O O O Si O O O O O O O O O Si O O O Si O Si O Si O O O Si O Hf Hf Hf O O O O O O O O O O O O Hf Hf Hf O O Hf Hf Hf O Hf Hf O Hf Hf O O O O O Hf O O O Hf Hf O Hf O O O Hf O Hf O O O O O O O O Hf O O O O O O Hf Hf Hf O Hf O O O O O Rb La O O La Rb O La O O O O La O La O La", "tags": "111000101110100101011000000101000111100011001001010100101011011010010101222211222112211111121122212121211122111121112212211112222212212122211122111111111111111111", "positions_angstrom": [[5.691, 4.249, 12.355], [8.986, 5.108, 10.095], [2.087, 9.268, 11.719], [1.648, 9.165, 5.849], [3.771, 7.743, 5.471], [7.476, 1.032, 6.112], [8.606, 4.164, 11.361], [8.667, 5.42, 8.526], [6.151, 2.135, 14.794], [7.031, 3.748, 11.457], [10.377, 3.095, 13.875], [5.131, 8.196, 6.258], [6.032, 9.048, 16.661], [7.151, 5.95, 8.406], [3.136, 3.356, 7.415], [0.908, 7.412, 16.353], [9.757, 3.975, 6.503], [5.742, 3.353, 13.72], [4.71, 3.02, 7.387], [0.773, 1.013, 12.74], [9.626, 2.863, 11.394], [0.182, 9.459, 6.465], [2.316, 7.725, 6.168], [6.136, 0.165, 8.135], [9.752, 8.157, 6.128], [8.655, 4.036, 7.692], [6.038, 0.501, 6.575], [0.133, 0.246, 10.406], [9.465, 2.635, 5.698], [0.408, 2.573, 12.394], [4.958, 1.707, 6.449], [1.26, 6.576, 5.748], [10.224, 6.617, 6.313], [0.675, 10.105, 11.805], [4.75, 1.532, 15.336], [2.992, 3.253, 10.953], [3.384, 1.751, 10.797], [5.891, 5.716, 7.417], [1.317, 1.88, 8.716], [0.708, 3.971, 7.22], [3.618, 8.688, 11.37], [9.588, 4.551, 14.1], [0.189, 0.71, 8.875], [9.818, 6.382, 7.884], [4.66, 9.776, 11.003], [0.458, 9.828, 8.041], [9.933, 0.17, 5.75], [1.721, 3.435, 12.063], [9.016, 1.282, 6.466], [4.156, 7.833, 12.696], [6.062, 6.858, 6.243], [4.273, 4.111, 11.579], [9.345, 1.273, 8.086], [4.539, 5.926, 8.308], [3.429, 7.58, 10.151], [2.402, 7.455, 7.778], [6.842, 8.312, 12.54], [9.585, 5.311, 5.575], [6.628, 7.63, 16.169], [8.415, 4.349, 15.123], [4.741, 8.423, 7.829], [0.218, 5.571, 14.616], [5.705, 7.354, 13.1], [5.104, 2.772, 8.931], [0.677, 5.818, 16.166], [5.697, 9.625, 5.752], [1.774, 3.389, 8.285], [2.193, 4.096, 9.711], [5.662, 4.224, 6.817], [10.053, 9.188, 12.448], [3.788, 7.325, 8.585], [2.086, 5.047, 16.495], [4.386, 4.595, 24.089], [7.886, 9.848, 24.107], [6.135, 1.931, 22.992], [7.886, 0.816, 22.714], [7.886, 2.187, 18.754], [6.179, 4.717, 20.567], [6.137, 8.553, 24.476], [4.387, 3.342, 22.504], [7.889, 8.597, 22.522], [9.972, 5.334, 17.217], [0.63, 10.348, 17.942], [6.133, 5.743, 24.521], [6.132, 0.497, 24.528], [2.518, 1.715, 16.903], [6.129, 2.194, 20.877], [9.637, 6.066, 19.272], [4.348, 8.939, 20.278], [6.136, 6.204, 19.127], [6.192, 7.455, 20.872], [4.386, 0.815, 22.707], [8.296, 3.689, 17.01], [0.736, 3.484, 20.466], [4.385, 9.85, 24.104], [0.885, 0.816, 22.708], [0.885, 4.597, 24.094], [7.8, 3.429, 20.399], [4.388, 8.595, 22.52], [9.895, 8.797, 17.043], [7.884, 4.595, 24.092], [10.116, 9.884, 15.425], [2.635, 0.499, 24.525], [0.362, 7.768, 18.774], [5.909, 5.805, 12.653], [6.23, 9.881, 20.06], [2.637, 7.185, 23.001], [9.632, 3.303, 24.467], [7.98, 7.333, 18.976], [0.82, 2.171, 18.992], [4.59, 3.397, 20.344], [0.839, 8.836, 20.473], [9.638, 8.556, 24.477], [7.888, 8.783, 20.376], [2.37, 10.163, 20.425], [4.597, 7.533, 18.904], [7.886, 6.071, 22.709], [9.635, 1.934, 22.996], [2.59, 7.583, 20.748], [9.637, 7.186, 23.002], [2.637, 5.744, 24.522], [3.981, 10.063, 18.546], [9.482, 4.637, 20.67], [9.664, 7.401, 20.935], [2.682, 2.538, 20.726], [2.637, 3.304, 24.46], [0.881, 3.343, 22.51], [9.637, 0.499, 24.529], [2.636, 1.932, 22.99], [7.885, 3.344, 22.507], [4.376, 2.184, 18.706], [9.635, 5.744, 24.522], [0.887, 6.068, 22.708], [9.637, 10.007, 20.435], [0.886, 8.594, 22.52], [9.613, 0.997, 18.949], [0.886, 9.85, 24.103], [6.136, 7.186, 23.0], [6.134, 3.301, 24.461], [2.617, 1.043, 18.86], [4.345, 4.834, 18.804], [8.476, 9.939, 18.133], [4.387, 6.068, 22.703], [2.636, 8.556, 24.474], [9.557, 2.141, 20.825], [3.645, 9.322, 15.283], [4.013, 3.439, 16.682], [9.085, 5.053, 12.642], [6.567, 2.874, 16.283], [0.674, 1.346, 15.674], [0.912, 6.472, 11.239], [8.253, 7.932, 15.919], [6.147, 0.429, 17.897], [1.13, 5.16, 19.494], [6.28, 6.318, 17.057], [9.596, 2.223, 16.931], [7.897, 4.779, 18.701], [2.598, 6.549, 18.423], [5.818, 7.388, 14.735], [5.664, 1.044, 10.106], [7.257, 1.111, 14.262], [8.257, 9.489, 13.865]]}, "structure_after_r2SCAN": {"cell_angstrom": [10.5, 10.5, 30.0], "elements": "Si O O O O O Si Si Si O O Si O O O O Si O Si O O Si Si O O O Si O O Si O O Si Si O Si O Si O O Si Si Si O O O O O Si O O O O O O O O O Si O O O Si O Si O Si O O O Si O Hf Hf Hf O O O O O O O O O O O O Hf Hf Hf O O Hf Hf Hf O Hf Hf O Hf Hf O O O O O Hf O O O Hf Hf O Hf O O O Hf O Hf O O O O O O O O Hf O O O O O O Hf Hf Hf O Hf O O O O O Rb La O O La Rb O La O O O O La O La O La", "tags": "111000101110100101011000000101000111100011001001010100101011011010010101222211222112211111121122212121211122111121112212211112222212212122211122111111111111111111", "positions_angstrom": [[5.61, 4.3, 12.317], [8.96, 5.098, 10.087], [2.003, 9.294, 11.736], [1.648, 9.165, 5.849], [3.771, 7.743, 5.471], [7.476, 1.032, 6.112], [8.531, 4.175, 11.348], [8.667, 5.42, 8.526], [5.939, 2.25, 14.811], [6.953, 3.77, 11.441], [10.297, 3.2, 13.865], [5.131, 8.196, 6.258], [5.704, 9.191, 16.604], [7.151, 5.95, 8.406], [3.136, 3.356, 7.415], [0.61, 7.573, 16.379], [9.757, 3.975, 6.503], [5.576, 3.387, 13.662], [4.71, 3.02, 7.387], [0.706, 1.076, 12.751], [9.548, 2.872, 11.409], [0.182, 9.459, 6.465], [2.316, 7.725, 6.168], [6.136, 0.165, 8.135], [9.752, 8.157, 6.128], [8.655, 4.036, 7.692], [6.038, 0.501, 6.575], [0.093, 0.275, 10.408], [9.465, 2.635, 5.698], [0.346, 2.637, 12.402], [4.958, 1.707, 6.449], [1.26, 6.576, 5.748], [10.224, 6.617, 6.313], [0.603, 10.16, 11.826], [4.547, 1.651, 15.387], [2.935, 3.312, 10.964], [3.354, 1.812, 10.851], [5.891, 5.716, 7.417], [1.317, 1.88, 8.716], [0.708, 3.971, 7.22], [3.528, 8.698, 11.368], [9.446, 4.627, 14.079], [0.189, 0.71, 8.875], [9.818, 6.382, 7.884], [4.576, 9.797, 11.064], [0.458, 9.828, 8.041], [9.933, 0.17, 5.75], [1.657, 3.492, 12.065], [9.016, 1.282, 6.466], [4.038, 7.807, 12.669], [6.062, 6.858, 6.243], [4.195, 4.22, 11.537], [9.345, 1.273, 8.086], [4.539, 5.926, 8.308], [3.384, 7.608, 10.135], [2.402, 7.455, 7.778], [6.727, 8.359, 12.542], [9.585, 5.311, 5.575], [6.356, 7.788, 16.152], [8.251, 4.386, 15.069], [4.741, 8.423, 7.829], [0.006, 5.704, 14.616], [5.594, 7.384, 13.082], [5.104, 2.772, 8.931], [0.396, 5.983, 16.173], [5.697, 9.625, 5.752], [1.774, 3.389, 8.285], [2.157, 4.12, 9.7], [5.662, 4.224, 6.817], [9.962, 9.267, 12.464], [3.788, 7.325, 8.585], [1.808, 5.227, 16.521], [4.029, 4.916, 24.056], [7.529, 10.168, 24.074], [5.779, 2.251, 22.959], [7.529, 1.136, 22.682], [7.544, 2.418, 18.733], [5.845, 4.992, 20.541], [5.78, 8.874, 24.443], [4.03, 3.663, 22.471], [7.533, 8.918, 22.489], [9.673, 5.502, 17.201], [0.303, 10.558, 17.964], [5.777, 6.063, 24.489], [5.776, 0.817, 24.495], [2.237, 1.942, 16.882], [5.78, 2.481, 20.855], [9.3, 6.298, 19.276], [4.026, 9.198, 20.239], [5.805, 6.455, 19.104], [5.851, 7.745, 20.841], [4.029, 1.135, 22.674], [8.023, 3.888, 17.0], [0.399, 3.736, 20.434], [4.028, 10.17, 24.071], [0.528, 1.137, 22.675], [0.529, 4.917, 24.061], [7.457, 3.684, 20.365], [4.031, 8.915, 22.488], [9.588, 8.98, 17.077], [7.527, 4.916, 24.06], [9.87, 10.015, 15.44], [2.279, 0.82, 24.492], [0.029, 8.003, 18.772], [5.866, 5.841, 12.658], [5.89, 10.147, 20.002], [2.28, 7.506, 22.968], [9.275, 3.624, 24.434], [7.646, 7.569, 18.953], [0.49, 2.408, 18.969], [4.249, 3.673, 20.31], [0.507, 9.126, 20.44], [9.282, 8.876, 24.445], [7.558, 9.061, 20.318], [2.034, 10.451, 20.418], [4.275, 7.778, 18.876], [7.53, 6.391, 22.676], [9.278, 2.254, 22.963], [2.246, 7.868, 20.715], [9.28, 7.507, 22.969], [2.281, 6.064, 24.489], [3.636, 10.298, 18.516], [9.145, 4.898, 20.677], [9.312, 7.678, 20.904], [2.34, 2.819, 20.71], [2.28, 3.624, 24.427], [0.524, 3.664, 22.477], [9.28, 0.819, 24.496], [2.279, 2.253, 22.958], [7.528, 3.664, 22.474], [4.055, 2.432, 18.693], [9.279, 6.064, 24.489], [0.53, 6.389, 22.675], [9.302, 10.277, 20.438], [0.529, 8.914, 22.487], [9.27, 1.247, 18.926], [0.529, 10.171, 24.07], [5.78, 7.506, 22.968], [5.778, 3.622, 24.428], [2.302, 1.304, 18.849], [4.019, 5.081, 18.761], [8.145, 10.139, 18.154], [4.03, 6.389, 22.67], [2.279, 8.876, 24.441], [9.212, 2.413, 20.789], [3.448, 9.58, 14.978], [3.74, 3.658, 16.656], [8.977, 5.1, 12.607], [6.307, 3.083, 16.254], [0.389, 1.49, 15.706], [0.741, 6.626, 11.0], [7.983, 8.099, 15.953], [5.803, 0.622, 17.788], [0.792, 5.421, 19.501], [6.002, 6.484, 17.05], [9.263, 2.373, 16.937], [7.594, 5.006, 18.688], [2.263, 6.802, 18.404], [5.624, 7.46, 14.709], [5.596, 1.034, 10.106], [7.045, 1.19, 14.346], [8.11, 9.585, 13.832]]}, "run_times": ["melt and quench of 2 cells with the learned potential PET-MAD, 64 runs (162 atoms): 1,971 to 5,144 s each on 4 vCPUs (AMD EPYC, Intel Xeon).", "r²SCAN relaxation, 126 runs (162 atoms): 99 to 1,410 s each on 16 vCPUs (AMD EPYC, Intel Xeon).", "HSE06 single point, 4 runs (162 atoms): 381 to 1,614 s each on 16 vCPUs (AMD EPYC, Intel Xeon)."]}